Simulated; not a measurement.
{"series": "Wet etching of AlCl₂(H₂O)–PH₂, with 3 further water molecules", "what_changes": "the etchant", "about": "These values are gathered from the members' own records, and the series may have further members that aren't given here. A pair of members is compared in the methods that have both. The methods disagree on it if two put it in opposite orders, each by more than any stated margin, and it's otherwise too close to tell if one is within that margin. Signs are counted likewise. A percentage is null where the mean size is within the margin. Agreement between methods doesn't show that they're right.", "quantities": [{"quantity": "the free-energy barrier at 25 °C, in kJ/mol, as the largest rise from the separate reactants, their complex or an intermediate", "methods_and_checks": ["Each cluster is a free molecule, whose name gives the bond that breaks after a dash, or as atoms 1 and 2 of its SMILES, and one step's rate isn't a film's etch rate. The functionals' values are def2-TZVPD single points by PySCF 2.15.1, in SMD water unless another continuum is named, on B3LYP-D4's structures, which a learned potential proposed, and with B3LYP-D4's vibrations. Any CCSD(T) is Psi4 1.11's DLPNO, with MP2's correction to the basis limit and ωB97M-V's solvation. The separate reactants are the cluster alone, and the etchant with its waters, each at 1 mol/L but for water, which is pure. Every method's barrier is along the path whose top is the lowest found by ωB97M-V, though it may start from a minimum beside that path, and every method's highest free energy is on that same path, which needn't be the lowest by the other methods. These calculations missed their check against measurements. ωB97M-V's barriers are 13 kJ/mol (17%) off on average for molecules in water, and order 49 of 53 clearly different pairs rightly, but its differences are about as far off as the measured ones are large. Against films' etch rates it's 27 kJ/mol (30%) off for Si, Ge and their compounds, and 44 (54%) too low for metals' oxides. It orders only 24 of 35 clear pairs of films rightly, and wrongly makes nitride faster than silica in dilute HF, and Ge slower than Si in H₂O₂.", "A metal starts with at most four neighbours here, fewer than it has in many solids, and so may react far more easily than its film. Its levels include its uptake of water, which is taken to be fast, so they aren't like for like with a nonmetal's. It can take up only the case's own few waters, which it shares with any second metal, so it may still have too few.", {"for": ["OH⁻", "H₃O⁺ (hydrolysis)"], "about": "Water's own path also runs in such a bath, so a barrier above water's doesn't mean that this etchant slows the step."}, {"for": ["HCl", "HBr"], "about": "The etchant's parts start together, and the cost of bringing them together from a dilute bath is left out."}, {"for": ["H₂O₂, as an oxidant"], "about": "In our oxidations by peroxides, ωB97M-V is on average 14 kJ/mol (about 12% of the barrier) above CCSD(T) at 100 highest saddles whose O–O is over 1.7 Å, by up to 49, but on average level with it at 292 shorter ones. So a barrier with a long O–O is probably too high, and its choice between two mechanisms with unlike O–O lengths is unreliable."}, {"for": ["H₂O₂, as an oxidant", "Br₂, as an oxidant"], "about": "The products' complex is the lowest oxidised form that was found, which may lie further steps beyond the last saddle."}], "members": [{"member": "water", "note": "Hydrolysis.", "ωB97M-V": 37.9, "PBE0-D3(BJ)": 29.1, "r²SCAN-D4": 22.3, "LC-ωPBE-D3(BJ)": 28.5, "CCSD(T)": 39.6, "ωB97M-V in C-PCM": 37.3}, {"member": "OH⁻", "note": "Hydrolysis. Its record lists a doubt.", "ωB97M-V": 46.1, "PBE0-D3(BJ)": 51.6, "r²SCAN-D4": 44.2, "LC-ωPBE-D3(BJ)": 54.9, "CCSD(T)": 51.5, "ωB97M-V in C-PCM": 40.6}, {"member": "H₃O⁺ (hydrolysis)", "note": "Hydrolysis. Its record lists a doubt.", "ωB97M-V": 46.0, "PBE0-D3(BJ)": 27.1, "r²SCAN-D4": 24.5, "LC-ωPBE-D3(BJ)": 34.7, "CCSD(T)": 46.8, "ωB97M-V in C-PCM": 40.2}, {"member": "HF", "note": "Binding first.", "ωB97M-V": 58.0, "PBE0-D3(BJ)": 55.3, "r²SCAN-D4": 57.1, "LC-ωPBE-D3(BJ)": 57.7, "CCSD(T)": 56.6, "ωB97M-V in C-PCM": 59.8}, {"member": "H₃PO₄", "note": "Binding first. Its record lists a doubt.", "ωB97M-V": 43.8, "PBE0-D3(BJ)": 38.5, "r²SCAN-D4": 38.7, "LC-ωPBE-D3(BJ)": 41.7, "ωB97M-V in C-PCM": 48.5}, {"member": "HCl", "note": "Binding first. Its zero leaves out the coming together of Cl⁻ and H₃O⁺ from a dilute bath, whose free energy is +22 kJ/mol by ωB97M-V at 1 mol/L, from three waters round each.", "ωB97M-V": 52.4, "PBE0-D3(BJ)": 50.6, "r²SCAN-D4": 53.6, "LC-ωPBE-D3(BJ)": 52.4, "CCSD(T)": 51.5, "ωB97M-V in C-PCM": 54.3}, {"member": "HBr", "note": "Binding first. Its zero leaves out the coming together of Br⁻ and H₃O⁺ from a dilute bath, whose free energy is +25 kJ/mol by ωB97M-V at 1 mol/L, from three waters round each.", "ωB97M-V": 45.1, "PBE0-D3(BJ)": 43.2, "r²SCAN-D4": 46.7, "LC-ωPBE-D3(BJ)": 44.3, "ωB97M-V in C-PCM": 46.0}, {"member": "H₂O₂, as an oxidant", "note": "Oxidation in several steps.", "ωB97M-V": 83.3, "PBE0-D3(BJ)": 69.2, "r²SCAN-D4": 35.0, "LC-ωPBE-D3(BJ)": 107.0, "CCSD(T)": 65.5, "ωB97M-V in C-PCM": 81.7}, {"member": "Br₂, as an oxidant", "note": "Oxidation in several steps. Its record lists a doubt.", "ωB97M-V": 4.1, "PBE0-D3(BJ)": 8.6, "r²SCAN-D4": 8.4, "LC-ωPBE-D3(BJ)": 13.1, "ωB97M-V in C-PCM": 5.1}], "agreement": {"margin": 4.0, "all methods": {"on_each_member's_sign": {"agree": 9, "disagree": 0}, "on_each_pair's_order": {"agree": 20, "disagree": 6, "too_close_to_tell": 10}}, "PBE0-D3(BJ) against ωB97M-V": {"on_each_member's_sign": {"agree": 9, "disagree": 0}, "on_each_pair's_order": {"agree": 27, "disagree": 0, "too_close_to_tell": 9}, "mean_difference": -4.83, "mean_absolute_difference_as_percent_of_the_mean_size": 15.2, "mean_absolute_difference_in_changes_between_members_as_percent_of_their_mean_size": 43.2}, "r²SCAN-D4 against ωB97M-V": {"on_each_member's_sign": {"agree": 9, "disagree": 0}, "on_each_pair's_order": {"agree": 23, "disagree": 4, "too_close_to_tell": 9}, "mean_difference": -9.58, "mean_absolute_difference_as_percent_of_the_mean_size": 24.1, "mean_absolute_difference_in_changes_between_members_as_percent_of_their_mean_size": 80.3}, "LC-ωPBE-D3(BJ) against ωB97M-V": {"on_each_member's_sign": {"agree": 9, "disagree": 0}, "on_each_pair's_order": {"agree": 28, "disagree": 0, "too_close_to_tell": 8}, "mean_difference": 1.96, "mean_absolute_difference_as_percent_of_the_mean_size": 15.7, "mean_absolute_difference_in_changes_between_members_as_percent_of_their_mean_size": 55.1}, "ωB97M-V in C-PCM against ωB97M-V": {"on_each_member's_sign": {"agree": 9, "disagree": 0}, "on_each_pair's_order": {"agree": 28, "disagree": 0, "too_close_to_tell": 8}, "mean_difference": -0.356, "mean_absolute_difference_as_percent_of_the_mean_size": 5.7, "mean_absolute_difference_in_changes_between_members_as_percent_of_their_mean_size": 18.4}, "CCSD(T) against ωB97M-V": {"on_each_member's_sign": {"agree": 6, "disagree": 0}, "on_each_pair's_order": {"agree": 13, "disagree": 0, "too_close_to_tell": 2}, "mean_difference": -2.03, "mean_absolute_difference_as_percent_of_the_mean_size": 8.6, "mean_absolute_difference_in_changes_between_members_as_percent_of_their_mean_size": 47.2}}}, {"quantity": "the path's highest free energy above the separate reactants at 25 °C, in kJ/mol", "methods_and_checks": ["Each cluster is a free molecule, whose name gives the bond that breaks after a dash, or as atoms 1 and 2 of its SMILES, and one step's rate isn't a film's etch rate. The functionals' values are def2-TZVPD single points by PySCF 2.15.1, in SMD water unless another continuum is named, on B3LYP-D4's structures, which a learned potential proposed, and with B3LYP-D4's vibrations. Any CCSD(T) is Psi4 1.11's DLPNO, with MP2's correction to the basis limit and ωB97M-V's solvation. The separate reactants are the cluster alone, and the etchant with its waters, each at 1 mol/L but for water, which is pure. Every method's barrier is along the path whose top is the lowest found by ωB97M-V, though it may start from a minimum beside that path, and every method's highest free energy is on that same path, which needn't be the lowest by the other methods. These calculations missed their check against measurements. ωB97M-V's barriers are 13 kJ/mol (17%) off on average for molecules in water, and order 49 of 53 clearly different pairs rightly, but its differences are about as far off as the measured ones are large. Against films' etch rates it's 27 kJ/mol (30%) off for Si, Ge and their compounds, and 44 (54%) too low for metals' oxides. It orders only 24 of 35 clear pairs of films rightly, and wrongly makes nitride faster than silica in dilute HF, and Ge slower than Si in H₂O₂.", "A metal starts with at most four neighbours here, fewer than it has in many solids, and so may react far more easily than its film. Its levels include its uptake of water, which is taken to be fast, so they aren't like for like with a nonmetal's. It can take up only the case's own few waters, which it shares with any second metal, so it may still have too few.", {"for": ["OH⁻", "H₃O⁺ (hydrolysis)"], "about": "Water's own path also runs in such a bath, so a barrier above water's doesn't mean that this etchant slows the step."}, {"for": ["HCl", "HBr"], "about": "The etchant's parts start together, and the cost of bringing them together from a dilute bath is left out."}, {"for": ["H₂O₂, as an oxidant"], "about": "In our oxidations by peroxides, ωB97M-V is on average 14 kJ/mol (about 12% of the barrier) above CCSD(T) at 100 highest saddles whose O–O is over 1.7 Å, by up to 49, but on average level with it at 292 shorter ones. So a barrier with a long O–O is probably too high, and its choice between two mechanisms with unlike O–O lengths is unreliable."}, {"for": ["H₂O₂, as an oxidant", "Br₂, as an oxidant"], "about": "The products' complex is the lowest oxidised form that was found, which may lie further steps beyond the last saddle."}], "members": [{"member": "water", "ωB97M-V": 31.1, "PBE0-D3(BJ)": 12.0, "r²SCAN-D4": 6.4, "LC-ωPBE-D3(BJ)": 17.7, "CCSD(T)": 33.8, "ωB97M-V in C-PCM": 22.1}, {"member": "OH⁻", "ωB97M-V": -31.5, "PBE0-D3(BJ)": -27.2, "r²SCAN-D4": -33.0, "LC-ωPBE-D3(BJ)": -19.8, "CCSD(T)": -28.9, "ωB97M-V in C-PCM": -58.4}, {"member": "H₃O⁺ (hydrolysis)", "ωB97M-V": 46.0, "PBE0-D3(BJ)": 27.1, "r²SCAN-D4": 24.5, "LC-ωPBE-D3(BJ)": 34.7, "CCSD(T)": 46.8, "ωB97M-V in C-PCM": 40.2}, {"member": "HF", "ωB97M-V": 6.9, "PBE0-D3(BJ)": 9.0, "r²SCAN-D4": -1.9, "LC-ωPBE-D3(BJ)": 0.7, "CCSD(T)": 18.0, "ωB97M-V in C-PCM": 0.4}, {"member": "H₃PO₄", "ωB97M-V": 6.4, "PBE0-D3(BJ)": 2.2, "r²SCAN-D4": -6.8, "LC-ωPBE-D3(BJ)": -2.3, "ωB97M-V in C-PCM": -8.5}, {"member": "HCl", "ωB97M-V": 22.5, "PBE0-D3(BJ)": 6.0, "r²SCAN-D4": 4.7, "LC-ωPBE-D3(BJ)": 10.5, "CCSD(T)": 20.3, "ωB97M-V in C-PCM": 16.4}, {"member": "HBr", "ωB97M-V": 32.0, "PBE0-D3(BJ)": 15.5, "r²SCAN-D4": 14.7, "LC-ωPBE-D3(BJ)": 19.3, "ωB97M-V in C-PCM": 23.9}, {"member": "H₂O₂, as an oxidant", "ωB97M-V": 32.0, "PBE0-D3(BJ)": 26.8, "r²SCAN-D4": 9.4, "LC-ωPBE-D3(BJ)": 43.4, "CCSD(T)": 44.0, "ωB97M-V in C-PCM": 19.2}, {"member": "Br₂, as an oxidant", "ωB97M-V": 1.3, "PBE0-D3(BJ)": -5.9, "r²SCAN-D4": -3.8, "LC-ωPBE-D3(BJ)": -3.4, "ωB97M-V in C-PCM": -8.5}], "agreement": {"margin": 4.0, "all methods": {"on_each_member's_sign": {"agree": 6, "disagree": 1, "too_close_to_tell": 2}, "on_each_pair's_order": {"agree": 24, "disagree": 2, "too_close_to_tell": 10}}, "PBE0-D3(BJ) against ωB97M-V": {"on_each_member's_sign": {"agree": 7, "disagree": 0, "too_close_to_tell": 2}, "on_each_pair's_order": {"agree": 28, "disagree": 0, "too_close_to_tell": 8}, "mean_difference": -9.02, "mean_absolute_difference_as_percent_of_the_mean_size": 44.8, "mean_absolute_difference_in_changes_between_members_as_percent_of_their_mean_size": 40.3}, "r²SCAN-D4 against ωB97M-V": {"on_each_member's_sign": {"agree": 6, "disagree": 1, "too_close_to_tell": 2}, "on_each_pair's_order": {"agree": 29, "disagree": 0, "too_close_to_tell": 7}, "mean_difference": -14.7, "mean_absolute_difference_as_percent_of_the_mean_size": 63.2, "mean_absolute_difference_in_changes_between_members_as_percent_of_their_mean_size": 36.7}, "LC-ωPBE-D3(BJ) against ωB97M-V": {"on_each_member's_sign": {"agree": 6, "disagree": 0, "too_close_to_tell": 3}, "on_each_pair's_order": {"agree": 30, "disagree": 1, "too_close_to_tell": 5}, "mean_difference": -5.1, "mean_absolute_difference_as_percent_of_the_mean_size": 43.9, "mean_absolute_difference_in_changes_between_members_as_percent_of_their_mean_size": 40.3}, "ωB97M-V in C-PCM against ωB97M-V": {"on_each_member's_sign": {"agree": 6, "disagree": 1, "too_close_to_tell": 2}, "on_each_pair's_order": {"agree": 30, "disagree": 0, "too_close_to_tell": 6}, "mean_difference": -11.1, "mean_absolute_difference_as_percent_of_the_mean_size": 47.6, "mean_absolute_difference_in_changes_between_members_as_percent_of_their_mean_size": 26.2}, "CCSD(T) against ωB97M-V": {"on_each_member's_sign": {"agree": 6, "disagree": 0}, "on_each_pair's_order": {"agree": 12, "disagree": 0, "too_close_to_tell": 3}, "mean_difference": 4.5, "mean_absolute_difference_as_percent_of_the_mean_size": 18.5, "mean_absolute_difference_in_changes_between_members_as_percent_of_their_mean_size": 21.6}}}, {"quantity": "the free energy of the whole reaction with the neutral reagent, between separate molecules with no explicit water at 25 °C, in kJ/mol", "methods_and_checks": ["Each cluster is a free molecule, whose name gives the bond that breaks after a dash, or as atoms 1 and 2 of its SMILES, and one step's rate isn't a film's etch rate. The functionals' values are def2-TZVPD single points by PySCF 2.15.1, in SMD water unless another continuum is named, on B3LYP-D4's structures, which a learned potential proposed, and with B3LYP-D4's vibrations. Any CCSD(T) is Psi4 1.11's DLPNO, with MP2's correction to the basis limit and ωB97M-V's solvation. The separate reactants are the cluster alone, and the etchant with its waters, each at 1 mol/L but for water, which is pure.", "Against eight measured equilibria, ωB97M-V's net reactions are 28 kJ/mol (109%) too favourable for the four in which HF replaces a borate's OH, and 6 (47%) off on average for the rest.", {"for": ["HF"], "about": "Against the NBS tables (Wagman et al., J. Phys. Chem. Ref. Data 11, Suppl. 2, 1982), ωB97M-V in SMD hydrates a lone HF 14 kJ/mol (43%) too weakly, and a water 4 kJ/mol (16%) too strongly, which by itself makes the side with HF too high."}], "members": [{"member": "water", "ωB97M-V": -90.6, "PBE0-D3(BJ)": -75.7, "r²SCAN-D4": -89.5, "LC-ωPBE-D3(BJ)": -81.8, "CCSD(T)": -89.0, "ωB97M-V in C-PCM": -94.2}, {"member": "HF", "ωB97M-V": -141.5, "PBE0-D3(BJ)": -125.9, "r²SCAN-D4": -142.6, "LC-ωPBE-D3(BJ)": -132.8, "CCSD(T)": -141.5, "ωB97M-V in C-PCM": -141.1}, {"member": "H₃PO₄", "ωB97M-V": -120.1, "PBE0-D3(BJ)": -109.6, "r²SCAN-D4": -121.4, "LC-ωPBE-D3(BJ)": -115.6, "CCSD(T)": -120.3, "ωB97M-V in C-PCM": -128.5}, {"member": "HCl", "ωB97M-V": -116.4, "PBE0-D3(BJ)": -106.2, "r²SCAN-D4": -114.8, "LC-ωPBE-D3(BJ)": -109.7, "CCSD(T)": -116.0, "ωB97M-V in C-PCM": -114.7}, {"member": "HBr", "ωB97M-V": -115.5, "PBE0-D3(BJ)": -106.8, "r²SCAN-D4": -112.8, "LC-ωPBE-D3(BJ)": -110.1, "CCSD(T)": -115.5, "ωB97M-V in C-PCM": -114.1}, {"member": "H₂O₂, as an oxidant", "ωB97M-V": -407.2, "PBE0-D3(BJ)": -387.7, "r²SCAN-D4": -397.9, "LC-ωPBE-D3(BJ)": -400.5, "CCSD(T)": -414.7, "ωB97M-V in C-PCM": -408.8}, {"member": "Br₂, as an oxidant", "ωB97M-V": -231.1, "PBE0-D3(BJ)": -221.3, "r²SCAN-D4": -227.9, "LC-ωPBE-D3(BJ)": -228.4, "CCSD(T)": -228.1, "ωB97M-V in C-PCM": -228.7}], "agreement": {"margin": 4.0, "all methods": {"on_each_member's_sign": {"agree": 7, "disagree": 0}, "on_each_pair's_order": {"agree": 18, "disagree": 0, "too_close_to_tell": 3}}, "PBE0-D3(BJ) against ωB97M-V": {"on_each_member's_sign": {"agree": 7, "disagree": 0}, "on_each_pair's_order": {"agree": 18, "disagree": 0, "too_close_to_tell": 3}, "mean_difference": 12.7, "mean_absolute_difference_as_percent_of_the_mean_size": 7.3, "mean_absolute_difference_in_changes_between_members_as_percent_of_their_mean_size": 4.0}, "r²SCAN-D4 against ωB97M-V": {"on_each_member's_sign": {"agree": 7, "disagree": 0}, "on_each_pair's_order": {"agree": 19, "disagree": 0, "too_close_to_tell": 2}, "mean_difference": 2.21, "mean_absolute_difference_as_percent_of_the_mean_size": 1.7, "mean_absolute_difference_in_changes_between_members_as_percent_of_their_mean_size": 3.5}, "LC-ωPBE-D3(BJ) against ωB97M-V": {"on_each_member's_sign": {"agree": 7, "disagree": 0}, "on_each_pair's_order": {"agree": 19, "disagree": 0, "too_close_to_tell": 2}, "mean_difference": 6.21, "mean_absolute_difference_as_percent_of_the_mean_size": 3.6, "mean_absolute_difference_in_changes_between_members_as_percent_of_their_mean_size": 2.3}, "CCSD(T) against ωB97M-V": {"on_each_member's_sign": {"agree": 7, "disagree": 0}, "on_each_pair's_order": {"agree": 19, "disagree": 0, "too_close_to_tell": 2}, "mean_difference": -0.386, "mean_absolute_difference_as_percent_of_the_mean_size": 1.0, "mean_absolute_difference_in_changes_between_members_as_percent_of_their_mean_size": 2.9}, "ωB97M-V in C-PCM against ωB97M-V": {"on_each_member's_sign": {"agree": 7, "disagree": 0}, "on_each_pair's_order": {"agree": 19, "disagree": 0, "too_close_to_tell": 2}, "mean_difference": -1.1, "mean_absolute_difference_as_percent_of_the_mean_size": 1.6, "mean_absolute_difference_in_changes_between_members_as_percent_of_their_mean_size": 3.8}}}]}